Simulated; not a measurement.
{"formula": "CrTh2N3", "space_group": "Immm", "property": "magnetic moments under pressure", "method": {"name": "r²SCAN, from cells of slightly less and more volume with the shape and atoms relaxed, at 0 K", "program": "dft", "known_error": "In our tests of r²SCAN on three strongly magnetic metals, the net moment's fall with pressure was within 12% of the measured one in two of them, but three times too small in YFe₂, and in 29 crystals whose d ln m/d ln V was 1 or more, another meta-GGA found no magnetic order in half, and typically differed by a factor of two in the rest."}, "notes": ["The values leave out spin–orbit coupling.", "The remaining notes are on the crystal's structure and ground state.", "r²SCAN can give a metal moments that are too large, or that the real one lacks, and can choose the wrong order."], "structure": {"cell": {"a": 3.53, "b": 3.886, "c": 12.808}, "sites": [["Cr", "2a", 0, 0, 0], ["Th", "4i", 0, 0, 0.3563], ["N", "2d", 0.5, 0, 0.5], ["N", "4i", 0, 0, 0.1666]], "relaxed_in": "r²SCAN", "starting_structure": "a calculated one from the Materials Project"}, "values": {"log_moment_slope_with_log_volume": 0.71, "hydrostatic_bulk_modulus_GPa": 196}, "ground_state": {"method": "r²SCAN", "program": "dft", "energy_above_hull_meV_per_atom": 0, "magnetic_order": "antiferromagnetic"}, "notes_on_the_results": {"notes": ["With 2% less and more volume (steps of 0.02 in ln V), and the shape and atoms relaxed, in the same magnetic order, the pressure changes by +4.08 and −3.75 GPa, which is a bulk modulus of 196 GPa. Each 1% of volume changes a by 0.44%, b by 0.30% and c by 0.25%.", "The integral of the spin density's size, which is 0.55 μB per atom, changes by −1.43% when squeezed and by +1.41% when stretched, so d ln m/d ln V is 0.71."]}, "run_times": {"this_property": ["r²SCAN relaxation in a fixed cell, 7 runs (12 atoms, 525 k-points, spin-polarised): from 16 s (1 step) to 44 s (4 steps) on 16 vCPUs (AMD EPYC), summing to 3.7 min."]}}